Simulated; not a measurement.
{"formula": "RbFeF4", "space_group": "Pmmn", "property": "band gap", "method": {"name": "HSE06, without phonons or spin–orbit coupling", "program": "dft", "known_error": "In our tests on 44 magnetic insulators of 3d metals, HSE06 missed the measured gap, mostly an edge of absorption, by 0.7 eV on average, and was usually too wide."}, "notes": ["Whether the gap is direct is judged in the zone of the magnetic cell, which is twice as large as the crystal's primitive cell and folds its bands.", "Excitations within a partly filled d shell can absorb light far below this gap.", "The remaining notes are on the crystal's structure and ground state.", "r²SCAN+U can choose the wrong magnetic order, or give one to a crystal that really has none."], "values": {"band_gap_eV": 4.87, "gap_type": "direct", "least_direct_gap_eV": 4.87, "sizes_of_the_largest_moments_within_atomic_spheres_μB": {"Fe": 4.06, "F": 0.12}}, "structure": {"origin_choice": 2, "cell": {"a": 7.593, "b": 7.616, "c": 6.34}, "sites": [["Rb", "2a", 0.25, 0.25, 0.4564], ["Rb", "2b", 0.25, 0.75, 0.4861], ["Fe", "4c", 0, 0, 0], ["F", "4e", 0.25, 0.5524, 0.0549], ["F", "4f", 0.0475, 0.25, 0.0506], ["F", "8g", 0.0395, 0.0252, 0.7087]], "relaxed_in": "r²SCAN+U (U = 2.5 eV on Fe)", "starting_structure": "a calculated one from the Materials Project"}, "ground_state": {"method": "r²SCAN+U", "program": "dft", "energy_above_hull_meV_per_atom": 0, "band_gap_eV": 3.56, "magnetic_order": "antiferromagnetic"}, "notes_on_the_results": {"notes": ["The remaining notes are on the crystal's structure and ground state.", "The crystal's relaxation began in space group P2_12_12 with 24 atoms in the primitive cell, and ended within 0.03 Å of the higher symmetry of space group Pmmn."]}, "run_times": {"this_property": ["HSE06 single point with band energies (48 atoms, 8 k-points, bands at 4 k-points, spin-polarised): 55 s on 32 vCPUs (AMD EPYC)."]}}